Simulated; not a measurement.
{"material": "anatase TiO₂ with 2 B for Ti and 1 O vacancy in 8 formula units, in the lowest arrangement found, stress-free", "wanted": "its permittivity, soft modes and gap, as a capacitor's dielectric", "series": ["anatase TiO₂ with 2 M for Ti and 1 O vacancy in 8 formula units, in the lowest arrangement found, stress-free: M changes", "anatase TiO₂ with n times 2 B for Ti and 1 O vacancy, in the lowest arrangement found, stress-free: the share changes"], "method": "Plane-wave PAW DFT in VASP 6.6.1 (a patched build, r10), at 0 K and without spin, in a neutral periodic cell, Ti₆B₂O₁₅. It has a cutoff of 600 eV, mostly the GW potentials, a correction for Pulay stress, and 8 k-points, moved a quarter of a step off Γ. The learned potential PET-MAD relaxed all 13 distinct arrangements of the added and missing atoms. It then searched for distortions from 215 shaken starts, and PBEsol relaxed its lowest minimum. The arrangements had two searches, of which the second and longer favoured symmetric ones, and replaced the first only if PBEsol put it 3 meV per formula unit lower. As the cell repeats, its added B atoms form endless sheets of sites under 4 Å apart. Each functional relaxed the atoms and the lattice itself, and went on downhill wherever a vibration at Γ was unstable, alone or with a strain, whose stiffness was taken from the learned potential. So only distortions with this cell's period were tried. Force constants are by central differences: along all 66 directions in PBEsol, and along the soft and polar ones (16 in r²SCAN+rVV10 and 20 in the LDA) in the others, with PBEsol's between the rest. Optical permittivities and Born charges are by perturbation theory, which VASP doesn't have for meta-GGAs. So each permittivity that is labelled r²SCAN+rVV10 has that functional's structure and forces, but PBEsol's optical part and Born charges on that structure. For fields of 1 MV/cm, the atoms are relaxed at fixed strain under the field's forces on their zero-field Born charges, with the symmetry that the field leaves. Gaps are on a finer mesh through Γ. A hybrid's is for the r²SCAN+rVV10 structure, as PBEsol's gap there plus the hybrid's change from it on a coarse mesh. The dielectric-dependent hybrid is PBE0 with its share of exact exchange set to 1 over PBEsol's mean optical permittivity there.", "definitions": "Permittivities are relative and at fixed strain, for one domain with classical ions at 0 K, and have no part from moving walls, hopping defects or carriers. a, b and c are the conventional axes of the ideal anatase structure, as this cell deforms them. Where it shears them, values along a, b and c are along the three perpendicular directions that lie nearest to them. A mean is a third of the trace. A numerical range is for every force constant being 0.1 eV/Å² stiffer or softer, and a permittivity is given as over a value where a direction that carries a dipole is too flat to resolve. The permittivity between two fields is the change in electric displacement over the change in field, each applied to the relaxed cell. An axis's soft mode is the lowest transverse vibration that gives at least a tenth of the ions' permittivity along it, or else the one that gives most. Where several give about a tenth, a slight change in the forces can change which that is. A negative frequency is an imaginary one. A polar distortion is one that allows a polarisation which the ions on their ideal sites wouldn't, and may be only a dopant's off-centring. Shifts are from the nearest ideal sites, less the anions' mean shift. Their polarisation has no part from the electrons, and includes that of the atoms that move around a dopant or vacancy, which isn't ferroelectricity. Space groups hold within 0.012 Å, and coordinations are Hoppe's effective ones. A cell's framework is the bonds of the cations on Ti's sites, up to 1.3 times each one's mean length. The cell counts as its phase while it keeps most of the ideal framework's bonds, gains few others, and keeps roughly its shape, so it may be tilted, distorted, or rebuilt around a dopant.", "known_errors": ["Against measurements, where the first method is judged by marks that were set beforehand. In these checks alone, a cell with any polar distortion counts as having a 1/ε of 0, since none of the measured crystals is ferroelectric.", "1/ε of rutile, anatase, SnO₂ and GeO₂ at room temperature, in r²SCAN+rVV10, PBEsol and the LDA: 7 values are off by a mean 27%, 31% and 21%, or with signs −23%, −31% and −19% (mark 20%). That misses.", "1/ε of rutile, titanates and BaZrO₃ under 50 K, in r²SCAN+rVV10, PBEsol and the LDA: 6 values are off by a mean 32%, 49% and 31%, or with signs −27%, −49% and −2.7% (mark 20%). That misses.", "1/ε between undoped oxides or their axes, in r²SCAN+rVV10, PBEsol and the LDA: 20 changes are off by 23%, 24% and 26% of their mean size (mark 50%); the sign is right in 20, 20 and 20 of 20 (mark 80%). That passes. Scored again afterwards, with each polar cell's own permittivity: 20 changes are off by 24%, 26% and 26% of their mean size; the sign is right in 20, 19 and 20 of 20.", "1/ε with doping or alloying, in rutile, perovskites and MgO, where Al in rutile has only a sign, in r²SCAN+rVV10, PBEsol and the LDA: 7 changes are off by 132%, 122% and 136% of their mean size (mark 50%); the sign is right in 8, 5 and 7 of 10 (mark 80%). That misses. Scored again afterwards, with each polar cell's own permittivity: 7 changes are off by 62%, 72% and 63% of their mean size; the sign is right in 8, 6 and 7 of 10.", "SrTiO₃'s permittivity between ±1 MV/cm at room temperature, from a fit that is probably extrapolated, and which of two directions in rutile a field lowers more, in r²SCAN+rVV10, PBEsol and the LDA: 1 value is off by 39%, 54% and 17%, or with signs 39%, 54% and 17% (mark 30%); the sign is right in 1, 1 and 1 of 1 (mark 100%). That misses.", "Undoped oxides' soft modes at room temperature, in r²SCAN+rVV10, PBEsol and the LDA: 11 values are off by a mean 17%, 27% and 15%, or with signs −14%, −27% and −9% (mark 15%). That misses.", "Undoped oxides' lattice constants at room temperature, in r²SCAN+rVV10, PBEsol and the LDA: 12 values are off by a mean 0.2%, 0.3% and 1.2%, or with signs −0.2%, −0.3% and −1.2% (mark 0.5%). That passes.", "Undoped oxides' optical permittivity, which for the first method is PBEsol's on its structure, in r²SCAN+rVV10, PBEsol and the LDA: 7 values are off by a mean 15%, 16% and 15%, or with signs 15%, 16% and 15% (mark 10%). That misses.", "Undoped oxides' gaps, mostly optical ones, in HSE06, the dielectric-dependent hybrid, r²SCAN+rVV10, PBEsol and the LDA: 18 values are off by a mean 8%, 6%, 29%, 42% and 40%, or with signs −2.6%, 3.0%, −29%, −42% and −40% (mark 10%); 11 changes are off by 38%, 20%, 38%, 48% and 43% of their mean size (mark 50%); the sign is right in 10, 11, 10, 9 and 10 of 11 (mark 80%). That passes.", "A ferroelectric cell's permittivity is that of one frozen domain. So a dopant or strain that makes it more polar can lower it here, and yet raise it at room temperature, by bringing the Curie point nearer. No such permittivity has a check against measurements.", "A finer k-mesh moved a soft mode's force constant by up to 0.1 eV/Å² in rutile, anatase and SrTiO₃, which is about 3% of a permittivity of 100, and 30% of one of 1,000. Equivalent axes can differ by as much. Four cases were repeated whole on finer meshes, which moved their gaps by under 1%.", "In the first 63 repeats in Quantum ESPRESSO, with other potentials, PBEsol's 1/ε differed by a median 3%. Soft crystals differed more: KTaO₃'s permittivity was about 330 here and 2,500 there, and BaO's 109 and 75.", "A doped cell is one arrangement, and not an average over them. So the arrangement, and the cell's shape, can decide the sign of a change, and of a trend with the share.", "The learned potential slightly favours polar forms. Of the first 135 cells that were searched again from another seed, two ended lower, by 1 and 4 meV per formula unit. "], "doubts": ["Some of these results are doubtful; see the notes after them."], "static_permittivity_along_a_b_c": {"r²SCAN+rVV10": [37.9, 33.6, 12.3], "PBEsol": [44.1, 38.1, 12.5], "LDA": [33.4, 31.5, 12.1]}, "mean_static_permittivity": {"r²SCAN+rVV10": 27.9, "PBEsol": 31.6, "LDA": 25.7}, "optical_permittivity_along_a_b_c": {"PBEsol on the r²SCAN+rVV10 structure": [5.69, 5.55, 4.57], "PBEsol": [5.59, 5.49, 4.52], "LDA": [5.7, 5.6, 4.59]}, "along a (the most polarisable axis in PBEsol)": {"static_permittivity's_numerical_range": {"r²SCAN+rVV10": [37.2, 38.7], "PBEsol": [42.9, 45.5], "LDA": [32.9, 34.1]}, "permittivity_between_fields_of_±1_MV_per_cm": {"r²SCAN+rVV10": 37.6, "PBEsol": 42.7, "LDA": 33.2}, "polarisation_gained_in_each_field_uC_per_cm2": {"r²SCAN+rVV10": [3.17, 3.31], "PBEsol": [3.55, 3.84], "LDA": [2.82, 2.88]}, "energy_stored_in_each_field_J_per_cm3": {"r²SCAN+rVV10": [1.56, 1.65], "PBEsol": [1.72, 1.9], "LDA": [1.4, 1.43]}}, "soft_mode_along_a_b_c_per_cm": {"r²SCAN+rVV10": [113, 284, 445], "PBEsol": [104, 240, 431], "LDA": [158, 279, 449]}, "its_share_of_the_ions'_permittivity": {"r²SCAN+rVV10": [0.11, 0.13, 0.15], "PBEsol": [0.25, 0.1, 0.17], "LDA": [0.17, 0.16, 0.27]}, "the_cell's_lowest_and_highest_optical_vibration_per_cm": {"PBEsol": [73, 1406]}, "gap_eV": {"r²SCAN+rVV10": 2.6, "PBEsol": 2.17, "LDA": 2.16, "HSE06": 3.72, "dielectric-dependent hybrid": 3.92}, "dielectric-dependent_hybrid's_share_of_exact_exchange": 0.19, "space_group": {"r²SCAN+rVV10": "P1, with a polar distortion", "PBEsol": "P1, with a polar distortion", "LDA": "P1, with a polar distortion"}, "a_b_c_A": {"r²SCAN+rVV10": [3.71, 3.823, 9.439], "PBEsol": [3.716, 3.832, 9.548], "LDA": [3.682, 3.786, 9.403]}, "angles_deg": {"r²SCAN+rVV10": [90.2, 87.3, 90.3], "PBEsol": [91.0, 86.8, 90.4], "LDA": [90.4, 87.3, 90.3]}, "volume_per_formula_unit_A3": {"r²SCAN+rVV10": 33.43, "PBEsol": 33.94, "LDA": 32.74}, "mean_polar_shift_of_Ti_along_a_b_c_A": {"r²SCAN+rVV10": [0.07, -0.02, 0.106], "PBEsol": [0.07, -0.037, 0.111], "LDA": [0.064, -0.025, 0.103]}, "polarisation_of_the_ions'_shifts_by_formal_charges_uC_per_cm2": {"r²SCAN+rVV10": 30.8, "PBEsol": 32.1, "LDA": 31.5}, "what_explains_them_in_r²SCAN+rVV10": {"by_element": {"Ti": {"mean_bond_A": 1.917, "shortest_bond_A": 1.723, "coordination": 5.3, "largest_shift_A": 0.32, "mean_PBEsol_born_charge_along_a_b_c_e": [6.32, 6.13, 4.29]}, "B": {"mean_bond_A": 1.368, "shortest_bond_A": 1.323, "coordination": 2.9, "largest_shift_A": 1.2, "mean_PBEsol_born_charge_along_a_b_c_e": [2.14, 2.28, 3.56]}, "O": {"largest_shift_A": 0.49, "mean_PBEsol_born_charge_along_a_b_c_e": [-2.81, -2.76, -2.19]}}, "framework's_bonds": {"ideal": 45, "lost": 4, "new": 0}, "cations_on_the_sites_beside_each_anion_vacancy": ["B B Ti"], "valence_edge": {"over_the_mean_potential_at_the_oxygen_cores_eV": 122.48, "elements'_shares": {"O": 0.94, "Ti": 0.06}}, "conduction_edge": {"over_the_mean_potential_at_the_oxygen_cores_eV": 125.08, "elements'_shares": {"Ti": 0.96}}}, "changes": {"from": "anatase TiO₂, stress-free", "1000 over the mean static permittivity": {"r²SCAN+rVV10": 14.8, "PBEsol": 12.4, "LDA": 16.6, "methods_agree_on_the_sign": "yes"}, "the permittivity between fields of ±1 MV/cm along the most polarisable axis": {"r²SCAN+rVV10": -19.7, "PBEsol": -19.9, "LDA": -19.9, "methods_agree_on_the_sign": "yes"}, "the gap, in eV": {"r²SCAN+rVV10": 0.05, "PBEsol": 0.03, "LDA": 0.05, "HSE06": 0.03, "dielectric-dependent hybrid": 0.42, "methods_agree_on_the_sign": "yes"}}, "r²SCAN+rVV10_structure": {"cell_A": [[3.698, 3.813, 0.082], [3.719, -3.834, 0.096], [-0.224, 0.017, -9.436]], "fractional_positions": {"Ti": "0.9984 0.4849 0.4813; 0.4657 0.0232 0.4971; 0.0276 0.9999 0.9863; 0.2681 0.7382 0.7456; 0.7662 0.2468 0.7446; 0.5572 0.5236 0.9959", "B": "0.2456 0.3985 0.1969; 0.5594 0.7179 0.3102", "O": "0.0580 0.4365 0.2834; 0.9923 0.5112 0.7096; 0.0347 0.0157 0.7936; 0.4491 0.9409 0.2991; 0.2422 0.2670 0.0689; 0.2714 0.2757 0.5042; 0.5304 0.9735 0.7068; 0.2134 0.7658 0.5412; 0.2845 0.7627 0.9594; 0.5056 0.4850 0.7922; 0.7728 0.2190 0.5376; 0.7952 0.7615 0.0398; 0.7113 0.6853 0.4255; 0.7618 0.2493 0.9596; 0.4891 0.5178 0.2131"}}, "notes_on_the_results": {"doubts": ["From some starts the learned potential relaxed the anatase cell into another structure, which it put about 23 meV per formula unit lower, so that cell is probably only metastable.", "In PBEsol the cell is polar, so its permittivity may be a frozen ferroelectric's, and far from that at room temperature."]}, "run_times": ["a search with the learned potential PET-MAD (23 atoms): 187 s on 16 vCPUs (AMD EPYC).", "a search with the learned potential PET-MAD (23 atoms): 212 s on 32 vCPUs (AMD EPYC).", "PBEsol relaxation in VASP, 2 runs (23 atoms): 140 to 142 s each on 16 vCPUs (AMD EPYC).", "PBEsol forces on displaced atoms in VASP, 5 runs (23 atoms): 789 to 1,322 s each on 16 vCPUs (AMD EPYC, Intel Xeon).", "r²SCAN+rVV10 relaxation in VASP (23 atoms): 943 s on 16 vCPUs (AMD EPYC).", "PBEsol permittivity and Born charges by perturbation theory in VASP, 2 runs (23 atoms): 514 to 824 s each on 16 vCPUs (AMD EPYC).", "r²SCAN+rVV10 forces on displaced atoms in VASP, 4 runs (23 atoms): 619 to 931 s each on 16 vCPUs (AMD EPYC, Intel Xeon).", "r²SCAN+rVV10 relaxation under constant forces in VASP, 2 runs (23 atoms): 823 to 1,104 s each on 16 vCPUs (AMD EPYC, Intel Xeon).", "r²SCAN+rVV10 levels on a fine mesh in VASP (23 atoms): 417 s on 16 vCPUs (AMD EPYC).", "PBEsol relaxation under constant forces in VASP, 2 runs (23 atoms): 130 to 185 s each on 16 vCPUs (AMD EPYC).", "PBEsol levels on a fine mesh in VASP, 2 runs (23 atoms): 212 to 230 s each on 16 vCPUs (AMD EPYC, Intel Xeon).", "LDA relaxation in VASP (23 atoms): 219 s on 16 vCPUs (AMD EPYC).", "LDA forces on displaced atoms in VASP, 3 runs (23 atoms): 86 to 875 s each on 16 vCPUs (AMD EPYC, Intel Xeon).", "LDA permittivity and Born charges by perturbation theory in VASP (23 atoms): 518 s on 16 vCPUs (AMD EPYC).", "LDA relaxation under constant forces in VASP, 2 runs (23 atoms): 80 to 99 s each on 16 vCPUs (AMD EPYC, Intel Xeon).", "LDA levels on a fine mesh in VASP (23 atoms): 287 s on 16 vCPUs (AMD EPYC).", "HSE06 single point in VASP (23 atoms): 637 s on 32 vCPUs (AMD EPYC).", "dielectric-dependent hybrid single point in VASP (23 atoms): 670 s on 32 vCPUs (AMD EPYC).", "a relaxation with the learned potential PET-MAD (23 atoms): 39 s on 8 vCPUs (Intel Xeon)."]}